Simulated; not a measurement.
{"film": "amorphous In–Ga–Zn oxide (In:Ga:Zn = 1:3:2)", "defect": "one added H", "series": "Added H atoms in amorphous In–Ga–Zn oxide (In:Ga:Zn = 1:3:2), from site to site", "method": "Plane-wave PAW DFT in our DFT code, at the one k-point (¼, ¼, ¼) and at the film's own fixed lattice. r²SCAN found the structures, with the middle of a smooth cutoff at 330 eV in the searches and then at 540 eV. HSE06, DD-PBE0 and HISS are single points at those structures, at 510 eV. DD-PBE0 has 1/ε∞ = 0.294 of exact exchange, by the film's calculated ε∞, and HISS is a double range-separated hybrid. An even number of electrons was relaxed without spin, and then tested for a lower magnetic state in r²SCAN, but in the hybrids only at saddles with a narrow gap. \"HSE06, relaxed\" is no single point, but has each structure converged again in HSE06. At each charge DFT relaxed starting structures about the site, and for a full shell that stayed there a learned potential proposed more. The lowest form at the site was taken, which needn't be the lowest in the cell. Where hops were searched, it then settled, step by step, into any lower minimum that it reaches with its electrons kept, either over less than 0.2 eV or, if that minimum is no hop away, by a way no higher than its lowest hop. Values are for the settled form unless they say otherwise. H was searched throughout one sphere, of radius 3.5 Å about an O, so its forms lie at different places. At +1 it's a hydroxyl. At −1 it was searched as H⁻ on metal, and separately as a hydroxyl beside two electrons that metals trap within 4.2 Å of the H, and a level takes the lower of those in each method unless it says otherwise. That second search mostly began by drawing two metals together as the O between them made way. It had no learned potential, hops or settling, so how fast its form arises is unknown, and charge 0 wasn't started from it. A formation energy has the Fermi level at the conduction edge, counts O from ½O₂ and H from ½H₂ at rest, and has Kumagai and Oba's correction for a charge's images. A level (q/q′) is the Fermi level at which those charges tie. Levels are counted from the same method's conduction edge in the perfect cell, with its atoms at rest, so a negative one is in the gap and a positive one in the band. That edge is at Γ, from a 2×2×2 mesh. Electrons that spread over more than a quarter of the atoms are the band's, and give no value. Atoms' shares and charges, lengths and harmonic wavenumbers are r²SCAN's. A free energy adds the ideal gas and three modes for each atom that comes or goes, and no other change in the film's vibrations or edges. To see whether the glass itself had relaxed, each full shell's form was undone, with any missing O put back in the best of up to 25 holes. A form one hop away wasn't, and may include such a gain. It's the end of one of the lowest few hops, and others may end lower. In, Ga and Zn count as bonded to O within 2.65, 2.35 and 2.5 Å, and to H within 2.45, 2.2 and 2.25. A bond to O is broken or made if it passes that by 0.15 Å on both sides. Coordinates are in Å from the O, the vacant site, the H or the middle of two H.", "film's_making": "The film is modelled by 8 cubic, periodic and stoichiometric cells of 168 atoms, with no surface and no hydrogen of their own. A learned potential cooled each from a melt, at 10 K/ps from 1,900 to 700 K, at no pressure. r²SCAN relaxed the cells to zero pressure, though a cube keeps a shear stress of about 1 GPa, and aged them: it put a vacancy (neutral, and +2) or a proton at each O, or a hydride beside each metal atom, relaxed, undid that and relaxed again, and kept any form that was over 0.04 eV lower with no O–O or metal–metal bond. A wider search can still find lower ones. A sputtered or ALD film isn't made so, and its structure may differ.", "known_errors": "At 34 sites r²SCAN's search was repeated with twice the effort and another seed. Of their 60 forms, 49 kept their energy within 0.05 eV. Seven came out lower, by up to 0.4 eV (about 30% of r²SCAN's gap), and four higher, by up to 0.75. Forms in five compositions were relaxed again in cells eight times as large, in r²SCAN at the lower cutoff and with no new search. Some bare vacancies then gave their electrons to the band, and fell by 0.4 to 1.5 eV (30% of r²SCAN's gap or more), so the small cell can hold forms that a film wouldn't. They were all three neutral ones whose filled level lay within 0.3 eV of the conduction edge, three of 13 from there to 0.7, and seven of nine at +1 within 0.6, but none of 13 deeper forms. With electrons kept at the defect, 39 levels moved by 0.05 eV (root mean square; 4% of that gap), and 81 formation energies by 0.06, but 20 others, in which more than five atoms move over 0.5 Å, by 0.18 (15%). At the same structures, 16 r²SCAN levels differed in VASP by 0.04 eV, and 40 formation energies by 0.07 (root mean squares; 3 and 5% of the gap). From each method's conduction edge, 29 levels lay on average 0.57 eV higher in r²SCAN than in the RPA with G₀W₀'s edge, and 0.40 higher in HSE06 (19 and 14% of G₀W₀'s gap). DD-PBE0's and HISS's differed from the RPA's by 2 and 5% of it (root mean squares), though their gaps are 17% wider. Those tests were made before the hydroxyl was searched at −1. With about twice the starts its energy stayed within 0.05 eV at 17 of 24 sites, fell at six, by up to 0.3 eV (about 25% of r²SCAN's gap), and rose at one, by 0.4. A site then also starts from the whole cell's other minima, which lowered about one in eight, by a median of 0.3 eV and up to 1.2. Others may be missed by as much. In cells eight times as large, 20 forms with two electrons trapped beside one H were relaxed again too. Five of the nine whose filled level lay over r²SCAN's conduction edge or within 0.3 eV of it gave them to the band, but none of 11 deeper ones. With their electrons kept, their levels moved by 0.05 eV (root mean square; 3% of r²SCAN's gap). With the hydroxyl, 13 r²SCAN levels differed in VASP by 0.02 eV (2% of the gap), and 11 lay on average 0.57 eV over the RPA's, HSE06's 0.36 over, DD-PBE0's 0.04 under and HISS's 0.06 over (19, 12, 1 and 2% of G₀W₀'s gap). The correction for images puts its whole charge at the H, which by a model of two point charges lowers its level by about 0.02 eV.", "lab_check": "We found no measured thermodynamic level or formation energy of this defect in an amorphous film, so those and their trends with composition are unchecked. r²SCAN and HSE06 make H a shallow donor in crystalline ZnO, In₂O₃ and β-Ga₂O₃, as H or muonium is observed to be, while DD-PBE0 and HISS put its (+1/−1) level 0.3 eV under β-Ga₂O₃'s conduction edge. In dense amorphous InGaZnO₄ each method makes the lowest H⁺ stabler than the lowest H⁻ up to the conduction edge, in all eight cells, and in HSE06 no neutral atom was stable at any of 58 sites, as measured carriers and muons imply. A hydroxyl beside two trapped electrons, which was searched after that check, is stabler than the cell's lowest H⁺ at the edge in one of them in DD-PBE0 and HISS, and in none in r²SCAN or HSE06. With no bar set, H⁻'s filled level there (at the 50 or so sites where it stood out from the valence band) was on average 27% shallower in HSE06 than a measured state that grows with H but may be OH's, and 3 to 6% deeper in HISS and DD-PBE0. Five of hydrogen's harmonic wavenumbers in crystalline ZnO and In₂O₃ were 5.3% from measured ones in r²SCAN (root mean square, with the stretches' anharmonicity taken out), which just misses our bar of 5%. HSE06's gap of amorphous InGaZnO₄ is 21% under measured ones, and DD-PBE0's and HISS's are 8 to 9% over.", "cell": {"atoms": "In12 Ga36 Zn24 O96", "side_Å": 12.93, "film's_density_g/cm³": 5.48}, "site": "cell 7, site 116, an O that was chosen at random, apart from its cell's others", "cell's_gap_eV": {"r²SCAN": 1.64, "HSE06": 2.83, "DD-PBE0": 3.98, "HISS": 3.75, "HSE06, relaxed": 2.88}, "calculated_static_permittivity_in_the_correction": 11.3, "charges": [{"charge": "+1", "starting_structures": "55, of which 14 went to another place or bonding", "hydrogen_is": "a hydroxyl", "hydrogen": [{"nearest_O_Å": 0.986, "next_O_Å": 1.76, "between_those_O_Å": 2.73, "nearest_O's_metals": "In at 2.09 Å (5 O), In at 2.16 Å (6 O)", "Bader_charge_e": 0.6}], "from_the_chosen_site_Å": 2.45, "film's_change": {"furthest_move": "O by 0.82 Å", "move_over_0.5_Å": "1 O", "bonds_broken": "1 Zn–O"}, "atoms_within_3.5_Å_xyz": "H 0.00 0.00 0.00; O -0.28 0.64 0.69; O 0.69 -1.31 -0.95; Ga 0.07 -2.34 0.49; In 1.47 1.91 0.63; In -2.32 0.34 0.98; O 1.21 1.65 -1.61; O -1.72 -1.90 0.59; Zn 2.07 -0.12 -1.69; O -1.42 0.04 -2.43; O 1.43 -1.81 1.68; O 2.84 0.37 0.18; Ga -0.47 -1.54 -2.38; In -0.62 2.04 -2.51; Ga 3.05 -1.33 0.89", "H's_wavenumbers_cm⁻¹": [3292, 1246, 819], "formation_energy_eV": {"r²SCAN": -0.62, "HSE06": -0.41, "DD-PBE0": 0.04, "HISS": -0.12, "HSE06, relaxed": -0.39}, "of_which_the_images'_correction_in_r²SCAN_eV": 0.12, "to_add_for_a_free_energy_eV": {"for its H, against 0.05 bar of H₂": {"100 °C": 0.45, "250 °C": 0.57}}}, {"charge": "0", "searched_without": "any start from the hydroxyl beside trapped electrons, which with one electron may be a form too, and the lowest", "starting_structures": "2, of which 2 gave electrons to the conduction band", "no_form": "r²SCAN found none here, and the hybrids weren't tried."}, {"charge": "−1", "searched_as": "H⁻ on metal", "starting_structures": "45, of which 11 went to another place or bonding and 4 gave electrons to the conduction band", "hydrogen_is": "H on metal", "hydrogen": [{"nearest_O_Å": 2.425, "its_metals": "Zn at 1.83 Å (4 O), In at 1.97 Å (5 O)", "Bader_charge_e": -0.45}], "from_the_chosen_site_Å": 2.01, "film's_change": {"furthest_move": "O by 0.43 Å"}, "atoms_within_3.5_Å_xyz": "H 0.00 0.00 0.00; Zn 0.94 -0.50 1.48; In -1.45 1.17 0.62; O 0.07 1.23 2.09; O -0.25 -2.43 -0.62; Zn 1.11 0.70 -2.23; O -0.62 -0.01 -2.56; O 2.13 1.41 -0.81; O -2.49 -0.79 0.79; Ga -1.40 -2.28 0.82; Ga -1.08 -1.74 -2.10; O -0.20 -2.01 2.19; O -0.50 3.06 0.04; O 2.92 -0.71 1.07; Zn 0.88 2.92 1.42; Zn 3.34 -0.16 -0.78", "H's_wavenumbers_cm⁻¹": [1179, 908, 761], "highest_filled_Kohn–Sham_level_with_over_8%_on_H,_where_near_or_over_the_valence_edge_eV": {"r²SCAN": -1.2, "HSE06": -2.14, "DD-PBE0": -3.22, "HISS": -2.89, "HSE06, relaxed": -2.17}, "formation_energy_eV": {"r²SCAN": 1.07, "HSE06": 0.89, "DD-PBE0": 0.41, "HISS": 0.55, "HSE06, relaxed": 0.86}, "of_which_the_images'_correction_in_r²SCAN_eV": 0.14, "to_add_for_a_free_energy_eV": {"for its H, against 0.05 bar of H₂": {"100 °C": 0.29, "250 °C": 0.41}}}, {"charge": "−1", "searched_as": "a hydroxyl beside two trapped electrons", "starting_structures": "99, of which 39 went to another place or bonding, 16 gave electrons to the conduction band and 3 trapped their charge elsewhere in the film", "hydrogen_is": "a hydroxyl", "hydrogen": [{"nearest_O_Å": 0.969, "next_O_Å": 2.82, "between_those_O_Å": 3.51, "nearest_O's_metals": "Ga at 1.86 Å (4 O), Zn at 2.07 Å (5 O)", "Bader_charge_e": 0.59}], "trapped_electrons": {"of_the_highest_filled_level": "In with 5 O has 18% (and gains 0.53 e), In with 4 O has 18% (and gains 0.56 e)", "closest_of_those_metals": "In–In at 2.74 Å, against 4.19 in the perfect film"}, "from_the_chosen_site_Å": 2.98, "film's_change": {"furthest_move": "In by 1.35 Å", "move_over_0.5_Å": "1 In and 2 O", "bonds_broken": "2 In–O", "bonds_made": "1 In–O and 2 Zn–O"}, "atoms_within_3.5_Å_xyz": "H 0.00 0.00 0.00; O 0.39 0.80 0.38; Ga -0.81 2.16 0.01; Zn 1.74 0.14 1.82; O -2.50 -1.17 0.57; O 0.20 -2.30 -1.71; O -2.52 1.43 -0.03; O 2.79 -0.89 0.05; O -1.46 0.01 -2.55; O 0.76 -1.46 2.46; Zn 1.98 -1.65 -1.54; In -1.35 -1.70 2.40; O -0.72 2.82 -1.72; O -1.99 0.39 2.72; Zn -3.10 -0.11 -1.50", "H's_wavenumbers_cm⁻¹": [3701, 1032, 550], "trapped_electrons'_Kohn–Sham_level_eV": {"r²SCAN": -0.45, "HSE06": -1.1, "DD-PBE0": -2.08, "HISS": -1.62, "HSE06, relaxed": -1.22}, "formation_energy_eV": {"r²SCAN": 0.36, "HSE06": 0.1, "DD-PBE0": -0.34, "HISS": -0.11, "HSE06, relaxed": 0.05}, "of_which_the_images'_correction_in_r²SCAN_eV": 0.07, "to_add_for_a_free_energy_eV": {"for its H, against 0.05 bar of H₂": {"100 °C": 0.44}}, "relaxed_at_+1,_in_r²SCAN_at_the_lower_cutoff": {"over_the_form_given_at_+1_eV": 0.7, "film's_furthest_atom_from_its_first_place_Å": 0.32}}], "level_(+1/−1)_from_the_conduction_edge_eV": {"r²SCAN": 0.49, "HSE06": 0.26, "DD-PBE0": -0.19, "HISS": 0.0, "HSE06, relaxed": 0.22}, "that_level_with_each_form_at_−1_eV": {"searched as H⁻ on metal": {"r²SCAN": 0.85, "HSE06": 0.65, "DD-PBE0": 0.18, "HISS": 0.33, "HSE06, relaxed": 0.62}, "searched as a hydroxyl beside two trapped electrons": {"r²SCAN": 0.49, "HSE06": 0.26, "DD-PBE0": -0.19, "HISS": 0.0, "HSE06, relaxed": 0.22}}, "stable_charge_at_the_conduction_edge,_before_any_hop": {"r²SCAN": "+1", "HSE06": "+1", "DD-PBE0": "−1", "HISS": "+1", "HSE06, relaxed": "+1"}, "those_methods_agree_on_it": false, "note_on_the_runs": "A run of rough relaxations has up to four, with the time of all and the steps of the longest.", "run_times": ["rough r²SCAN relaxations of a search, in our DFT code, 30 runs (168 to 169 atoms): 49 to 520 s each on 8 vCPUs (AMD EPYC, Intel Xeon).", "relaxations with a learned potential, and not DFT, 2 runs (169 atoms): 3 to 6 s each on one shared H100.", "r²SCAN relaxation and single point, in our DFT code, 3 runs (169 atoms): 244 to 423 s each on 8 vCPUs (AMD EPYC, Intel Xeon).", "single points in HSE06, DD-PBE0, HISS, with the search for lower states, in our DFT code, 3 runs (168 to 169 atoms): 38 to 55 s each on one H200.", "HSE06 relaxation and single point, in our DFT code, 3 runs (168 to 169 atoms): 20 to 30 s each on one H200.", "r²SCAN force constants by finite differences, in our DFT code, 3 runs (169 atoms): 246 to 870 s each on 8 vCPUs (AMD EPYC, Intel Xeon).", "the molecule H₂ in each method, in our DFT code (2 atoms): 68 s on one H200.", "rough r²SCAN relaxations of a search, in our DFT code, 27 runs (168 to 169 atoms): 200 to 3,072 s each on 4 vCPUs (AMD EPYC, Intel Xeon).", "single points in HSE06, DD-PBE0, HISS, with the search for lower states, in our DFT code (169 atoms): 68 s on one H100.", "HSE06 relaxation and single point, in our DFT code (169 atoms): 28 s on one H100.", "rough r²SCAN relaxations of a search, in our DFT code (168 atoms): 10 s on one H200.", "r²SCAN relaxation and single point, in our DFT code (168 atoms): 14 s on one H200.", "single points in r²SCAN, HSE06, DD-PBE0, HISS, with the search for lower states, in our DFT code (168 atoms): 137 s on one H200.", "single points in HSE06, with the search for lower states, in our DFT code (168 atoms): 41 s on one H200."]}